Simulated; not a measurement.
{"formula": "Rb2WBr4Cl2", "space_group": "C2/m", "property": "altermagnetism and spin splitting", "method": {"name": "r²SCAN+U+rVV10 (U = 3 eV on W)", "program": "dft", "known_error": "Its classing of a given order agreed with a second analysis for all 137 antiferromagnets in our tests, so it is as sure as the calculated order and structure."}, "notes": ["The values leave out spin–orbit coupling.", "The remaining notes are on the crystal's structure and ground state.", "The magnetic orders were compared without spin–orbit coupling, which is strong on W, and can change which is lowest.", "r²SCAN+U+rVV10 can choose the wrong magnetic order, or give one to a crystal that really has none."], "caution": "The crystal's structure or ground state is in some doubt; see the notes after the results.", "values": {"is_altermagnet": false, "largest_spin_moment_within_a_sphere_μB": 1.25}, "structure": {"cell": {"a": 12.403, "b": 7.314, "c": 6.109, "beta": 97.67}, "sites": [["Rb", "4i", 0.3458, 0, 0.2283], ["W", "2a", 0, 0, 0], ["Br", "8j", 0.0976, 0.2484, 0.2501], ["Cl", "4i", 0.1466, 0, 0.789]], "relaxed_in": "r²SCAN+U+rVV10 (U = 3 eV on W)", "starting_structure": "a calculated one from the Alexandria database"}, "ground_state": {"method": "r²SCAN+U+rVV10", "program": "dft", "energy_above_hull_meV_per_atom": 24, "magnetic_order": "antiferromagnetic"}, "notes_on_the_results": {"notes": ["In the calculated order, spins are parallel out to 6.11 Å, and opposed in half of the W–W pairs at 7.20 Å and in all at 7.31 Å. The real crystal's pattern can be another.", "It isn't an altermagnet, since a translation takes one spin's atoms to the other's, which makes the two spins' bands the same at every k-point. None of the orders that were searched is one.", "The remaining notes are on the crystal's structure and ground state.", "The gap in r²SCAN+U+rVV10 may be too narrow, but a U on Mo or W can also open a gap in a crystal that is really a metal."]}}